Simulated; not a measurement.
{"film": "amorphous In–Zn oxide (In:Zn = 1:5)", "defect": "one added H", "method": "Plane-wave PAW DFT in VASP 6.6.1, with the potentials In_d, Ga_d_GW, Zn, O and H, at 450 eV, in a periodic amorphous cell of about 72 metal atoms, made self-consistent at the one k-point (¼, ¼, ¼). Each run begins with a rough one in PBEsol, which in a charged cell gives a BRMIX warning, as it starts from neutral atoms. Every run is a single point at a structure that r²SCAN relaxed in our DFT code, in a cell that a learned potential had quenched. A defect's structure is a minimum from a search about one site. It needn't be the lowest there, nor its charge the stable one. The cell has one defect for about 100 O, and a uniform background cancels any charge. Its O are matched to the perfect film's by the least movement, which also names any vacant site, and a distance from the defect is from the nearest of that site and its H. r²SCAN and LAK are meta-GGAs, and HSE06 is a screened hybrid. A quadrupole coupling, as NMR sees it, is C_Q = eQV_zz/h, where V_zz is the largest principal value in size of the electric field gradient at the nucleus, with the atoms at rest and no spin. η is that tensor's asymmetry, from 0 to 1, and near 1 the sign of C_Q means little. Q is 2.85783 for ²H, −25.58 for ¹⁷O, 772 for ¹¹⁵In, 107 for ⁷¹Ga and 122 for ⁶⁷Zn, in mb (Pyykkö, Mol. Phys. 116, 1328, 2018), the last good to 8%. The cores are frozen, so their polarisation is left out. The atoms described are any H, any hydroxyl's O, the nearest metal to any H on metal and, where electrons are trapped, the nearby metal or pair of metals whose spheres gain most s electrons in r²SCAN. Beside an H, those must also match the metals that hold the electrons in our DFT code. If that leaves no O or no metal, the most changed one is added, which is that within 4 Å whose 1s level the defect moves most, up or down. In, Ga and Zn count as bonded to O within 2.65, 2.35 and 2.5 Å, and to H within 2.45, 2.2 and 2.25, and H to O within 1.3.", "film's_making": "The film is modelled by 6 cubic, periodic and stoichiometric cells of 150 atoms, with no surface and no hydrogen of their own. A learned potential cooled each from a melt, at 30 K/ps from 1,900 to 700 K, at no pressure. Most compositions were cooled more slowly, but those like this one then tend to crystallise. 2 more of this film's cells were dropped for beginning to crystallise. r²SCAN relaxed the cells to zero pressure, though a cube keeps a shear stress of about 1 GPa, and aged them: it put a vacancy (neutral, and +2) or a proton at each O, or a hydride beside each metal atom, relaxed, undid that and relaxed again, and kept any form that was over 0.04 eV lower with no O–O or metal–metal bond. A wider search can still find lower ones. A sputtered or ALD film isn't made so, and its structure may differ.", "known_errors": "Against PySCF's r²SCAN with all electrons in 11 small molecules, the gradients at In, Ga and Zn were on average 10 to 12% too small with the usual potentials, and 2 to 4% with semicore ones, which free the next s and p shells. With either they were about 4% too small at O, and 3% too large at H. In four cells of amorphous InGaZnO₄, semicore potentials raised In's by 10%, Ga's by 9% and Zn's by 4%. No value here is corrected for that. In five defects' cells with the usual potentials, a cutoff of 600 eV or four k-points moved an element's in r²SCAN by under 1% on average. No larger cell was tried, and no second code has repeated a film.", "lab_check": "Against seven measured couplings of Zn, Ga and O in crystalline oxides and hydroxides, r²SCAN's median miss was 20%, which misses our bar of 15%, LAK's 20% and HSE06's 18%. r²SCAN's were 20 to 26% too small at three Ga, 43% at the one Zn, and up to 17% too large at three O. With semicore potentials, which we tried afterwards, its median miss was 18%. We found none at In or H, or in a film.", "series": "Quadrupole couplings: added H atoms in amorphous In–Zn oxide (In:Zn = 1:5)", "cell": {"name": "cell 4, site 76", "atoms_with_no_defect": "In12 Zn60 O78", "side_Å": 12.29, "film's_density_g/cm³": 5.92}, "charge": "+1", "hydrogen_is": "a hydroxyl", "atoms_within_4_Å_of_the_defect_or_described_below,_by_their_numbers_in_this_cell,_xyz_in_Å": "H 150: 0.00 0.00 0.00; O 78: -0.31 -0.11 -0.97; O 132: 0.66 0.27 1.39; Zn 66: 2.32 -0.02 0.56; Zn 44: -0.83 -0.48 2.36; Zn 58: 0.84 -1.41 -1.95; Zn 51: -0.64 1.73 -1.85; O 72: -2.20 -1.02 0.99; In 4: -2.40 -0.65 -1.14; O 148: 2.41 -1.45 -0.75; Zn 55: 0.45 2.09 2.05; O 76: 3.01 1.22 -0.88; O 135: -1.46 2.46 1.90; Zn 43: -1.49 -2.91 1.31; O 130: -1.97 0.57 -2.89; Zn 29: 1.95 2.84 -0.90; O 128: -2.19 2.74 -1.28; O 107: 1.56 -0.23 -3.41; O 83: 1.27 3.44 0.87; O 94: 0.84 2.72 -2.48; O 101: -0.43 -2.37 2.95", "nuclei": [{"nucleus": "²H of atom 150", "is": "a hydroxyl's H", "neighbours_(and_how_many_O_each_metal_has)": "nearest O at 1.022 and 1.56 Å; its O has Zn at 1.99 Å (4 O), Zn at 2.07 Å (4 O), In at 2.17 Å (5 O)", "C_Q_MHz": {"r²SCAN": 0.147, "LAK": 0.143, "HSE06": 0.146}, "η": {"r²SCAN": 0.05, "LAK": 0.05, "HSE06": 0.04}}, {"nucleus": "¹⁷O of atom 78", "is": "a hydroxyl's O", "neighbours_(and_how_many_O_each_metal_has)": "Zn at 1.99 Å (4 O), Zn at 2.07 Å (4 O), In at 2.17 Å (5 O); H at 1.022 Å", "from_the_defect_Å": 1.02, "in_the_perfect_film": "Zn at 1.97 Å (4 O), Zn at 2.02 Å (4 O), Zn at 2.02 Å (4 O), In at 2.14 Å (5 O)", "moved_from_there_Å": 0.14, "in_the_perfect_film_in_r²SCAN": {"C_Q_MHz": 3.87, "η": 0.35}, "C_Q_MHz": {"r²SCAN": -3.37, "LAK": -3.58, "HSE06": -3.42}, "η": {"r²SCAN": 0.49, "LAK": 0.47, "HSE06": 0.45}}, {"nucleus": "⁶⁷Zn of atom 55", "is": "the most changed metal within 4 Å", "neighbours": "O at 1.95, 1.95, 1.98 and 2.17 Å; nearest metal Zn at 2.86 Å", "from_the_defect_Å": 2.96, "in_the_perfect_film": "O at 1.93, 1.96, 1.97 and 2.28 Å; nearest metal Zn at 2.84 Å", "moved_from_there_Å": 0.12, "in_the_perfect_film_in_r²SCAN": {"C_Q_MHz": 25.0, "η": 0.28}, "C_Q_MHz": {"r²SCAN": 15.6, "LAK": 16.0, "HSE06": 16.2}, "η": {"r²SCAN": 0.56, "LAK": 0.55, "HSE06": 0.57}}], "other_atoms_within_4_Å": {"columns": "the atom (and its neighbours), its distance from the defect in Å, C_Q in MHz in the perfect film in r²SCAN, the same here in r²SCAN, LAK and HSE06, and η here in r²SCAN", "rows": ["O 132 (Zn3, was Zn4) 1.56 -1.51 -3.15 -2.93 -3.30 0.97", "Zn 66 (4 O) 2.39 -22.8 18.6 19.0 19.0 0.96", "Zn 44 (4 O) 2.54 14.1 14.7 15.0 15.2 0.79", "Zn 58 (4 O) 2.55 -20.4 -15.3 -15.6 -16.0 0.37", "Zn 51 (4 O) 2.62 31.4 30.3 30.8 30.8 0.69", "O 72 (In2Zn2) 2.62 2.73 2.98 2.83 3.09 0.29", "In 4 (5 O) 2.73 158 115 113 120 0.43", "O 148 (InZn3) 2.91 -1.96 -1.84 -1.76 -1.94 0.80", "O 76 (InZn3) 3.36 -1.81 2.23 2.13 2.33 0.82", "O 135 (Zn3) 3.44 4.28 4.44 4.14 4.66 0.84", "Zn 43 (4 O) 3.52 25.8 25.5 26.0 26.0 0.88", "O 130 (In3Zn) 3.54 2.66 2.62 2.48 2.76 0.82", "Zn 29 (4 O) 3.56 12.1 13.7 13.9 14.1 0.14", "O 128 (InZn2) 3.74 4.99 5.16 4.78 5.42 0.68", "O 107 (In2Zn2) 3.75 -2.70 -2.59 -2.47 -2.68 0.24", "O 83 (Zn4) 3.77 1.36 1.24 1.21 1.25 0.60", "O 94 (InZn2) 3.77 3.30 3.43 -3.25 -3.59 0.99", "O 101 (Zn4) 3.81 2.69 2.79 2.67 2.88 0.38"]}, "run_times": ["r²SCAN ground state, with core levels and field gradients, in VASP, 2 runs (150 to 151 atoms): 353 to 481 s each on 16 vCPUs (AMD EPYC, Intel Xeon).", "LAK ground state, with core levels and field gradients, in VASP (151 atoms): 492 s on 16 vCPUs (AMD EPYC).", "HSE06 ground state, with core levels and field gradients, in VASP (151 atoms): 2,662 s on 16 vCPUs (Intel Xeon)."]}